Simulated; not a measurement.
{"formula": "Ba2TiGe2O8", "space_group": "P4bm", "property": "the electronic and static permittivities, Born charges and optical vibrations at Γ", "method": {"name": "the dielectric response, starting from the crystal as relaxed in LDA", "program": "our DFT code", "run_in": "LDA", "as_run": ["Our DFT code calculated the response to a field and the vibrations at Γ by perturbation theory in LDA, for the relaxed crystal."], "by_quantity": ["birefringence: LDA, of the electrons alone, at long wavelengths; in size", "refractive index: LDA, of the electrons alone, at long wavelengths"], "in_general": "Perturbation theory gives the electronic permittivity and, except in most magnets, the Born charges. Where it can't take the ground state's functional, another stands in. Harmonic vibrations give the ions' part. Against measurements, r²SCAN's electronic permittivity was typically 5% off (HSE06's 2%), at worst 31% high or 66% low, and the top frequency 3%. Across 120 crystals, r²SCAN's static permittivity was typically 4% off below 20, and 21% above. Our DFT code gives the electrons' response and force constants. A repeat uses VASP. Our own scripts take slopes where runs give only forces or Berry phases, impose symmetry and sum rules, find the modes, and apply Gonze and Lee's formulas."}, "notes": ["Our DFT code calculated the response to a field and the vibrations at Γ by perturbation theory in LDA, for the relaxed crystal."], "caution": "Some of these results are doubtful; see the notes after them.", "structure": {"cell": {"a": 8.646, "c": 5.243}, "sites": [["Ba", "4c", 0.1716, 0.6716, 0], ["Ti", "2a", 0, 0, 0.4378], ["Ge", "4c", 0.3677, 0.8677, 0.4773], ["O", "2a", 0, 0, 0.7582], ["O", "2b", 0.5, 0, 0.3348], ["O", "4c", 0.3732, 0.8732, 0.8021], ["O", "8d", 0.0805, 0.1978, 0.322]], "relaxed_in": "LDA", "starting_structure": "a measured one from the Crystallography Open Database"}, "values": {"electronic_permittivity": 3.59, "static_permittivity": null, "refractive_index": 1.894, "birefringence": 0.034, "lowest_optical_vibration_at_Γ_in_cm⁻¹": 20, "highest_vibration_at_Γ_without_the_longitudinal_shift_in_cm⁻¹": 898, "highest_vibration_at_Γ_with_the_longitudinal_shift_in_cm⁻¹": 931}, "notes_on_the_results": {"notes": ["Electronic permittivity ε∞, with the ions held: 3.63 in the plane of a and b and 3.50 along c, with a mean of 3.59. Well below the gap and above the vibrations, the mean gives a refractive index of 1.894, and the birefringence is 0.034, with the lower index for a field along c.", "Born charges in e, as means over directions, with their range over an element's sites: Ba +2.78, Ti +3.96, Ge +3.21, O −2.17 to −1.53.", "The static permittivity is too unsure to count as a result. A polar vibration, at 20 cm⁻¹, is too near zero to tell whether the crystal would distort, since for such a vibration a real frequency under 21 cm⁻¹ can't be told from an imaginary one. As calculated, the static permittivity would be 69.5 in the plane of a and b and 8.69 along c, with a mean of 49.3. The polar vibrations' mean frequency, weighted by what each adds and taken over inverse squares, is only roughly 21 cm⁻¹.", "Optical vibrations at Γ, without the longitudinal shift, run from 20 to 898 cm⁻¹, and number 75. The lowest one's kinetic energy is 55% Ba and 31% O, and the highest one's 87% O. With the field that a long polar wave brings, the highest frequency in any direction is 931 cm⁻¹, and that vibration's kinetic energy is 77% O and 16% Ti."], "on_the_method": {"caveats": ["The static permittivity is too unsure to count as a result. A polar vibration, at 20 cm⁻¹, is too near zero to tell whether the crystal would distort, since for such a vibration a real frequency under 21 cm⁻¹ can't be told from an imaginary one."]}}, "run_times": {"this_calculation": ["Our DFT code, LDA DFPT Γ-point phonons, permittivity and Born charges with their ground state (26 atoms, 24 k-points, further k-points of its own for the field's response): 71 s on 16 vCPUs (Intel Xeon)."]}}